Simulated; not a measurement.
{"formula": "Mg2Co3Sb", "space_group": "R-3m", "property": "orbital make-up of the electronic states", "method": {"name": "r²SCAN, with Löwdin's projections of the states", "program": "our DFT code", "known_error": "In our tests on 61 crystals, our DFT code and VASP agreed within 0.05 eV on a centre and 1 point on a share nine times in ten, but another choice of orbitals often changes a share by 10 to 60% of itself, and typically moves a centre by 0.1 eV, or by 0.3 for an early metal's d and 0.7 for a metal's p."}, "notes": ["Our DFT code projects the states on free atoms' orbitals, made orthogonal by Löwdin's method, and our own script averages over energy, so counts and shares are approximate.", "A shell's centre is the mean energy of the middle 80% of its filled states, over all its element's atoms, and its marks are the means around their 10% and 90% points. Its count includes its share of the bonds, so a formally empty shell has one too.", "Energies are from the Fermi level, and states are counted down to −12 eV, or −17 for Sb 5s and Sb 5p. A shell may have gaps between its marks, so its centre is a mean and needn't be a level. Weight in a distant band can pull a mark far out, and the centre too.", "Densities of states are of both spins, and are converged to about 5%, except beside narrow peaks and in dips. Those at the Fermi level are averaged over about 0.1 eV, so beside a steep edge they take in its tail.", "The rest of the states lies in shells that aren't named, such as most elements' outer s, or in no orbital, as between the atoms. Most metals' empty p shells aren't projected on, so their neighbours' counts and shares take in part of that weight.", "These states are calculated without spin–orbit coupling, which would split Sb 5p.", "The remaining notes are on the crystal's structure and ground state.", "r²SCAN puts the magnetic metals Cr, Fe and Co too low in energy beside many of their compounds, so one that has been made can seem unstable, most of all where that element is among its competing phases.", "r²SCAN can give a metal moments that are too large, or that the real one lacks, and can choose the wrong order."], "structure": {"cell": {"a": 5.032, "c": 12.588}, "sites": [["Mg", "6c", 0, 0, 0.3846], ["Co", "9d", 0.5, 0, 0.5], ["Sb", "3a", 0, 0, 0]], "relaxed_in": "r²SCAN", "starting_structure": "a guess, made by putting other elements into a structure that a learned potential had relaxed, and scaling its cell"}, "values": {"filled_shells": {"Co 3d": {"electrons_per_atom": 7.9, "centre_eV": -2.56, "lower_mark_eV": -4.2, "upper_mark_eV": -1.0}, "Sb 5s": {"electrons_per_atom": 1.7, "centre_eV": -11.16, "lower_mark_eV": -12.0, "upper_mark_eV": -5.1}, "Sb 5p": {"electrons_per_atom": 4.1, "centre_eV": -5.02, "lower_mark_eV": -7.0, "upper_mark_eV": -1.8}}, "states_at_the_fermi_level_per_eV_per_atom": 0.42, "mean_states_per_eV_per_atom_in_ranges_from_the_fermi_level": {"−1.5 to 0 eV": 0.7, "−0.3 to 0 eV": 0.33, "0 to 0.3 eV": 0.68, "0 to 1.5 eV": 0.69}, "shares_at_the_fermi_level_percent": {"Co 3d": 71, "Sb 5p": 11, "Sb 5s": 1, "the rest": 18}, "states_at_the_fermi_level_per_eV_per_atom_of_its_element": {"Co 3d": 0.59, "Sb 5s": 0.019, "Sb 5p": 0.26}}, "ground_state": {"method": "r²SCAN", "program": "our DFT code", "energy_above_hull_meV_per_atom": 223, "magnetic_order": "antiferromagnetic"}, "notes_on_the_results": {"notes": ["Within 1.5 eV of the Fermi level the density of states, per eV and atom and averaged over about 0.1 eV, is highest (1.00) at +0.40 eV. It stays above half of that from +0.03 to +1.23 eV. Within 1.5 eV of the Fermi level it is lowest (0.27) at the upper end of that range."]}, "run_times": {"this_property": ["Our DFT code, r²SCAN single point with density of states (12 atoms, 8×8×8 k-mesh, 15×15×15 k-mesh for the density of states, spin-polarised): 44 s on 16 vCPUs (AMD EPYC)."]}}